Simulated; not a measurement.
{"formula": "YBr3", "space_group": "R-3", "property": "Seebeck coefficient against doping and temperature", "of": {"carriers": "holes"}, "method": {"name": "Boltzmann equation at a constant relaxation time, on r²SCAN's bands with spin–orbit coupling and without rVV10", "program": "The DFT code and BoltzTraP2 26.3.1", "known_error": "In our only tests with gaps over 1 eV in r²SCAN, on three oxides and TiCoSb, whose gaps reach 2.2 eV, it fell short of all 14 measured coefficients, typically by a third."}, "notes": ["BoltzTraP2 interpolated the bands from 144 k-points that symmetry leaves distinct, and misses further points near the edges by about 1 meV.", "Each mass is that of one parabolic band with as many holes and the same conductivity or Seebeck coefficient.", "The values without an axis are for grains of all orientations side by side.", "While one sign of carrier conducts, the coefficient depends on how the relaxation time changes with energy, and not on its length. The second set of values has scattering in proportion to the density of states, which in doped crystals missed measurements by more, nearly always falling short, and sometimes had the wrong sign.", "The highest power factor is sought among the dopings of 10¹⁷ to 10²¹ per cm³ that give the coefficient the carriers' own sign, and leave the Fermi level within 0.5 eV of the gap.", "Doping only moves the Fermi level in the static crystal's bands, which is crude at 10²¹ per cm³. Phonon drag and polarons are left out, and whether the crystal can be so doped or so heated isn't calculated.", "The remaining notes are on the crystal's structure and ground state.", "The gap of a halide in r²SCAN+rVV10 is typically 25 to 35% too narrow, by our tests."], "values": {"net_doping_per_cm3": [1e+18, 1e+19, 1e+20, 1e+21], "seebeck_coefficient_microvolt_per_K": {"300 K": [551, 355, 173, 62], "600 K": [661, 464, 271, 113], "900 K": [728, 530, 334, 154]}, "seebeck_coefficient_with_scattering_by_density_of_states_microvolt_per_K": {"300 K": [482, 286, 110, -4], "600 K": [582, 384, 192, 29], "900 K": [648, 450, 254, 72]}, "seebeck_coefficient_by_axis_microvolt_per_K": {"a": {"300 K": [568, 372, 193, 77], "600 K": [684, 487, 294, 126], "900 K": [745, 547, 350, 166]}, "c": {"300 K": [543, 346, 163, 49], "600 K": [646, 449, 256, 101], "900 K": [715, 517, 321, 144]}}, "conductivity_over_relaxation_time_1e18_per_ohm_m_s": {"300 K": [0.02, 0.2, 1.8, 11], "600 K": [0.014, 0.14, 1.3, 9.1], "900 K": [0.0089, 0.089, 0.86, 6.7]}, "conductivity_over_relaxation_time_by_axis_1e18_per_ohm_m_s": {"a": {"300 K": [0.0097, 0.097, 0.93, 8.0], "600 K": [0.008, 0.08, 0.78, 6.3], "900 K": [0.0058, 0.057, 0.56, 4.7]}, "c": {"300 K": [0.04, 0.39, 3.5, 18], "600 K": [0.025, 0.25, 2.3, 15], "900 K": [0.015, 0.15, 1.5, 11]}}, "fermi_level_below_the_valence_band_top_eV": {"300 K": [-0.1, -0.04, 0.03, 0.16], "600 K": [-0.27, -0.15, -0.03, 0.13], "900 K": [-0.48, -0.31, -0.12, 0.08]}, "conductivity_mass_in_electron_masses": {"300 K": [1.4, 1.4, 1.6, 2.5], "600 K": [2.1, 2.1, 2.2, 3.1], "900 K": [3.2, 3.2, 3.3, 4.2]}, "seebeck_mass_in_electron_masses": {"300 K": [1.6, 1.6, 1.6, 2.1], "600 K": [1.8, 1.8, 1.9, 2.1], "900 K": [2.0, 2.1, 2.1, 2.1]}, "highest_power_factor_over_relaxation_time_1e10_W_per_m_K2_s": {"300 K": 5.5, "600 K": 13, "900 K": 16}, "doping_at_that_power_factor_per_cm3": {"300 K": 2e+20, "600 K": 5e+20, "900 K": 7e+20}, "seebeck_coefficient_at_that_power_factor_microvolt_per_K": {"300 K": 145, "600 K": 159, "900 K": 179}, "gap_of_these_bands_eV": 4.14}, "structure": {"cell": {"a": 7.064, "c": 18.998}, "sites": [["Y", "6c", 0, 0, 0.1663], ["Br", "18f", 0.0009, 0.3501, 0.4163]], "relaxed_in": "r²SCAN+rVV10", "starting_structure": "a calculated one from the Materials Cloud three-dimensional crystals database, as copied in the data set Massive Atomic Diversity"}, "ground_state": {"method": "r²SCAN+rVV10", "program": "dft", "energy_above_hull_meV_per_atom": 0, "magnetic_order": "none"}, "notes_on_the_results": {"notes": ["The bands have a gap of 4.14 eV, against a gap of 4.26 eV without spin–orbit coupling.", "Within 0.3 eV of their top, the valence bands have maxima at Γ (one valley) and at Γ (one valley, 0.16 eV lower)."]}, "run_times": {"this_property": ["r²SCAN single point, 2 runs (8 atoms): 6 s (50 k-points) and 7 s (162 k-points) on 4 vCPUs (AMD EPYC).", "r²SCAN single point with band energies, 2 runs (8 atoms, 50 k-points): 6 s (bands at 41 k-points) and 8 s (bands at 34 k-points) on 4 vCPUs (AMD EPYC).", "r²SCAN+SOC single point with band energies, 3 runs (8 atoms, 50 k-points): from 6 s (bands at 4 k-points) to 23 s (bands at 150 k-points) on 16 vCPUs (AMD EPYC), summing to 38 s.", "BoltzTraP2, band interpolation and Boltzmann transport (8 atoms, 14 bands, 144 irreducible k-points): 5 s on 4 vCPUs (Intel Xeon).", "BoltzTraP2, band interpolation and search for valleys (8 atoms, 14 bands, 144 irreducible k-points): 2 s on 4 vCPUs (Intel Xeon).", "Together these used 12 vCPU-minutes."]}}